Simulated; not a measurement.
{"formula": "Cr2Ni5Rh2", "space_group": "C2/m", "property": "electric field gradients and quadrupole couplings", "method": {"name": "r²SCAN", "program": "our DFT code", "known_error": "In our tests on 74 crystals, none a known magnet or with a U, 83 quadrupole couplings lay typically 10% from the measured ones, but small ones can be far off, and in four salts with nearly degenerate d orbitals Fe's Mössbauer splittings were mostly 1.6 to 3 times too large."}, "notes": ["The gradients are for atoms at rest. Vzz is the tensor's principal value of largest size. A coupling is the size of eQVzz/h, for the isotope's tabulated quadrupole moment Q (Stone, IAEA, INDC(NDS)-0833, 2021). A site's number counts its element's sites in the structure's order.", "The gradients are those of the magnetic state, whose order, uneven filling of the orbitals or slight distortion can give a site a gradient or an asymmetry that the structure's symmetry forbids. Where it makes a site's atoms differ, the largest is given. An NQR line leaves out the hyperfine field of that order, which would split it.", "The remaining notes are on the crystal's structure and ground state.", "r²SCAN puts the magnetic metals Cr, Fe and Co too low in energy beside many of their compounds, so one that has been made can seem unstable, most of all where that element is among its competing phases.", "r²SCAN can give a metal moments that are too large, or that the real one lacks, and can choose the wrong order."], "caution": "Some of these results are doubtful; see the notes after them.", "structure": {"cell": {"a": 10.868, "b": 3.58, "c": 5.735, "beta": 108.2}, "sites": [["Cr", "4i", 0.4414, 0, 0.67], ["Ni", "2a", 0, 0, 0], ["Ni", "4i", 0.2185, 0, 0.3294], ["Ni", "4i", 0.3325, 0, 0.9949], ["Rh", "4i", 0.1137, 0, 0.6732]], "relaxed_in": "r²SCAN", "starting_structure": "a calculated one from the Alexandria database"}, "values": {"sites": {"Cr": {"Vzz_1e21_V_per_m2": 1.57, "asymmetry": 0.67, "Vzz_axis": "at 64° to its shortest bond (to Ni)", "isotope": "53Cr", "quadrupole_coupling_size_MHz": 5.71, "highest_NQR_line_MHz": 3.06}, "Ni1": {"Vzz_1e21_V_per_m2": -1.87, "asymmetry": 0.72, "isotope": "61Ni", "quadrupole_coupling_size_MHz": 7.31, "highest_NQR_line_MHz": 3.96}, "Ni2": {"Vzz_1e21_V_per_m2": 0.74, "asymmetry": 0.92, "isotope": "61Ni", "quadrupole_coupling_size_MHz": 2.91, "highest_NQR_line_MHz": 1.65}, "Ni3": {"Vzz_1e21_V_per_m2": 1.53, "asymmetry": 0.53, "isotope": "61Ni", "quadrupole_coupling_size_MHz": 6.01, "highest_NQR_line_MHz": 3.14}, "Rh": {"Vzz_1e21_V_per_m2": -2.05, "asymmetry": 0.98}}}, "ground_state": {"method": "r²SCAN", "program": "our DFT code", "energy_above_hull_meV_per_atom": 86, "magnetic_order": "antiferromagnetic"}, "notes_on_the_results": {"notes": ["By Löwdin's projections, Cr's d orbitals hold 5.03 electrons, and dxy + dx²−y² − (dxz + dyz)/2 − dz² is +0.06, with z along the axis of Vzz. These counts move charge from anions to cations, so they compare only between sites with like neighbours, and to about 0.03 electron. A positive imbalance makes Vzz more positive, but uneven p orbitals, which aren't counted, often outweigh it.", "The gradient at Ni1, Ni2 and Ni3 is less sure than the known error says. In our repeats of gradients over 0.3 × 10²¹ V/m² that passed our other checks, our DFT code's and VASP's sizes differed by over a quarter at 17 of 48 sites of Ni and 12 of 44 of Ir, against 4% of all others.", "At Ni1, Ni2, Ni3 and Rh, a coarser mesh of k-points may change the gradient by up to a quarter, or by 0.04 × 10²¹ V/m² where it is small.", "Where the asymmetry is near 1, Vzz's sign and axis say little."]}, "run_times": {"this_property": ["Our DFT code, r²SCAN single point with electric field gradients, 2 runs (18 atoms, spin-polarised): 2.9 min (480 k-points) and 8.4 min (968 k-points) on 16 vCPUs (AMD EPYC).", "Our DFT code, r²SCAN single point (18 atoms, 512 k-points, spin-polarised): 3.9 min on 16 vCPUs (AMD EPYC).", "Together these used 4.1 vCPU-hours."]}}